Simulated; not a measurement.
{"formula": "K4La3CeTe8", "space_group": "R-3m", "property": "relaxed structure and formation energy", "method": {"name": "r²SCAN+rVV10", "program": "dft", "known_error": "On compounds with a large volume per atom in our tests, it missed measured formation enthalpies by 0.06 eV per atom and volumes by 1.7% on average."}, "notes": ["A learned potential took the relaxation's first steps, and DFT finished it. No distortion of lower symmetry was looked for, except any that an order of spins or orbitals brings, so the crystal may be unstable against one.", "The values with spin–orbit coupling rest on a further run, with no atom moved and the spins started along c. All the others leave it out.", "The hull is built from a list of measured and predicted phases of these elements, in the same method. Most of those were relaxed by a learned potential and then loosely by DFT, which in a few left the potential's cell as it was.", "A label such as K1 counts that element's sites, in the structure's order.", "The formation energy is relative to bcc K, double hcp La, fcc Ce and trigonal Te.", "Our list of phases has no other structure of this formula, so none was compared.", "r²SCAN leaves the 4f electron of trivalent Ce at the Fermi level, which can make an insulator a metal. A partly filled 4f shell has several states in r²SCAN, and a calculation can end in one that is up to 0.1 eV per atom above the lowest.", "r²SCAN+rVV10 can choose the wrong magnetic order, or give one to a crystal that really has none.", "The moment on Ce is the spin alone, without the orbital moment, which opposes the spin and is usually larger."], "caution": "Some of these results are doubtful; see the notes after them.", "values": {"formation_energy_eV_per_atom": -1.725, "energy_above_hull_meV_per_atom": 0, "cohesive_energy_eV_per_atom": 4.27, "band_gap_eV": 1.05, "density_g_per_cm3": 4.71, "volume_Å3_per_atom": 38.22, "magnetic_order": "ferromagnetic", "kind_of_order_is_decided_in_this_method": false, "net_moment_μB_per_formula_unit": 1.0, "formation_energy_with_spin_orbit_eV_per_atom": -1.719, "band_gap_with_spin_orbit_eV": 0.98, "dimensions_of_bonding": 3, "is_polar": false, "nearest_neighbours_Å": {"Ce–Te": 3.22, "La–Te": 3.24, "K–Te": 3.52}, "neighbours": {"K1": "6 Te at 3.53 Å [KTe₆ octahedron, angles 83 to 97°]", "K2": "6 Te at 3.52 Å [KTe₆ octahedron, angles 83 to 97°]", "La": "6 Te at 3.24 Å [LaTe₆ octahedron, angles 87 to 93°]", "Ce": "6 Te at 3.22 Å [CeTe₆ octahedron]", "Te1": "3 La at 3.24 Å and 3 K at 3.52 Å", "Te2": "1 Ce at 3.22 Å, 2 La at 3.24 Å and 3 K (2 at 3.52 and 1 at 3.53 Å)"}, "lowest_mixture_of_other_formulas": [{"formula": "KLaTe2", "space_group": "R-3m", "share_of_atoms": 0.75, "formation_energy_eV_per_atom": -1.745, "structure_is_from": "the Materials Project"}, {"formula": "KCeTe2", "space_group": "R-3m", "share_of_atoms": 0.25, "formation_energy_eV_per_atom": -1.666, "structure_is_by_analogy": true}], "energy_above_that_mixture_meV_per_atom": 0}, "structure": {"cell": {"a": 9.352, "c": 24.218}, "sites": [["K", "3a", 0, 0, 0], ["K", "9e", 0.5, 0, 0], ["La", "9d", 0.5, 0, 0.5], ["Ce", "3b", 0, 0, 0.5], ["Te", "6c", 0, 0, 0.2403], ["Te", "18h", 0.1656, 0.8344, 0.5733]], "relaxed_in": "r²SCAN+rVV10", "before_relaxation": {"source": "a calculated one from the Alexandria database", "space_group": "R-3m", "cell": {"a": 9.419, "c": 24.642}, "sites": [["K", "3a", 0, 0, 0], ["K", "9e", 0.5, 0, 0], ["La", "9d", 0.5, 0, 0.5], ["Ce", "3b", 0, 0, 0.5], ["Te", "6c", 0, 0, 0.2388], ["Te", "18h", 0.1656, 0.8344, 0.5717]]}}, "notes_on_the_results": {"notes": ["Another state ties with parallel spins, which are shown by convention.", "Through its 6 Te, La shares edges with 4 La and 2 Ce. Through its 6 Te, Ce shares edges with 6 La. That count leaves out K.", "The magnetic order is undecided, since the lowest states are too close to rank with confidence. The spins lie 9.4 Å or more apart and hardly couple, so they would be paramagnetic at all but the lowest temperatures.", "Whether the band gap is direct is left open, since the calculated cell is nearly 4 copies of a smaller one, whose bands it folds together.", "Beside the open 4f shell of trivalent Ce, the gap in r²SCAN+rVV10 usually opens at the 4f levels, and one of this size was typically a third of HSE06's in our tests."]}, "run_times": {"relaxation_and_ground_state": ["The learned potential PET-MAD, first guess at the structure, which DFT may not use (16 atoms): 17 s on 4 vCPUs (AMD EPYC).", "r²SCAN+rVV10 single point, 4 runs (16 atoms): from 48 s (16 k-points, spin-polarised, light settings) to 1.7 min (16 k-points, spin-polarised) on 4 vCPUs (Intel Xeon), summing to 4.6 min.", "r²SCAN+rVV10 single point, 3 runs (32 atoms, spin-polarised, light settings): from 30 s to 66 s (both of those: 16 k-points) on 16 vCPUs, summing to 2.2 min.", "r²SCAN+rVV10 relaxation, 3 runs (spin-polarised): from 1.7 min (16 atoms, 3×3×3 k-mesh, 6 steps) to 4.2 min (32 atoms, 32 k-points, 2 steps) on 16 vCPUs (Intel Xeon), summing to 9.0 min.", "r²SCAN+rVV10 single point with band energies, 3 runs (16 atoms, spin-polarised): from 35 s (16 k-points, bands at 13 k-points) to 73 s (4×4×4 k-mesh, bands at 27 k-points) on 16 vCPUs (Intel Xeon), summing to 2.8 min.", "r²SCAN+rVV10+SOC single point with band energies (16 atoms, 16 k-points, bands at 13 k-points): 6.0 min on 16 vCPUs (Intel Xeon).", "Together these used 5.7 vCPU-hours."]}}